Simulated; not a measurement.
{"formula": "NdAu2In4", "space_group": "Pnma", "property": "Mössbauer parameters", "of": {"nucleus": "197Au"}, "method": {"name": "r²SCAN", "program": "our DFT code", "known_error": "Those of linear gold(I) were 11 to 38% too small, and those of square-planar gold(III) up to 1.9 mm/s off, most of all where the measured one is near zero."}, "notes": ["Spin–orbit coupling is left out, which can move the gradients at and beside Au and In. In our tests it moved some heavy elements' by next to nothing, and Bi's in Bi₂Se₃ by over half.", "The line was fitted to shifts from −1.47 to +2.45 mm/s, so one outside that range may be further off.", "The remaining notes are on the crystal's structure and ground state.", "Nd is calculated as trivalent, with its 4f electrons held in the core, so their moment and levels are left out. Its PAW file is pslibrary's, regenerated with an added f projector that was set by agreement with VASP.", "The ground state's values with spin–orbit coupling are our DFT code's without it, plus the changes that VASP finds in r²SCAN, since our DFT code can't add it with our PAW files that hold 4f electrons in the core."], "caution": "Some of these results are doubtful; see the notes after them.", "structure": {"cell": {"a": 18.516, "b": 4.628, "c": 7.534}, "sites": [["Nd", "4c", 0.143, 0.25, 0.03], ["Au", "4c", 0.2162, 0.25, 0.5379], ["Au", "4c", 0.4628, 0.25, 0.7468], ["In", "4c", 0.0651, 0.25, 0.4791], ["In", "4c", 0.3115, 0.25, 0.2405], ["In", "4c", 0.3152, 0.25, 0.8288], ["In", "4c", 0.4651, 0.25, 0.3663]], "relaxed_in": "r²SCAN", "starting_structure": "a measured one from the Crystallography Open Database"}, "values": {"sites": {"Au1": {"isomer_shift_mm_per_s": null, "quadrupole_splitting_mm_per_s": 0.54, "Vzz_1e21_V_per_m2": 4.94, "asymmetry": 0.41, "Vzz_axis": "at 63° to its shortest bond (to In)"}, "Au2": {"isomer_shift_mm_per_s": null, "quadrupole_splitting_mm_per_s": 0.56, "Vzz_1e21_V_per_m2": 5.0, "asymmetry": 0.57, "Vzz_axis": "at 46° to its shortest bond (to In)"}}}, "ground_state": {"method": "r²SCAN", "program": "our DFT code", "energy_above_hull_meV_per_atom": 12, "magnetic_order_without_4f_moments": "none"}, "notes_on_the_results": {"notes": ["The parameters are for atoms at rest. Velocities are for the γ ray of 77.3 keV. The splitting has the sign of eQVzz, for the ground level's tabulated quadrupole moment Q of +547 mb (Stone, IAEA, INDC(NDS)-0833, 2021). A site's number counts its element's sites in the structure's order.", "At Au1 the isomer shift comes out as +2.82 mm/s.", "At Au2 the isomer shift comes out as +3.06 mm/s.", "At Au2, a coarser mesh of k-points changes the quadrupole splitting by 0.03 mm/s.", "By Löwdin's projections in our DFT code, Au1's d orbitals hold 9.59 electrons, and dxy + dx²−y² − (dxz + dyz)/2 − dz² is −0.01, with z along the axis of Vzz; Au2's d orbitals hold 9.59 electrons, and dxy + dx²−y² − (dxz + dyz)/2 − dz² is −0.01, with z along the axis of Vzz. These counts move charge from anions to cations, so they compare only between sites with like neighbours, and to about 0.03 electron. A positive imbalance makes Vzz more positive, but uneven p orbitals, which aren't counted, often outweigh it.", "The isomer shift is against a source in Pt, from the density at the nucleus by a straight line that is fitted to the measured shifts of 12 sites. It misses those by nearly a fifth of their range, so the shift isn't given as a value. Any hyperfine field from the 4f moments of Nd is left out."]}, "run_times": {"this_property": ["Our DFT code, r²SCAN single point with electric field gradients (28 atoms, 160 k-points): 2.1 min on 4 vCPUs (Intel Xeon).", "Our DFT code, r²SCAN single point with electric field gradients on a coarser k-mesh as a check (28 atoms, 100 k-points): 82 s on 4 vCPUs (Intel Xeon).", "Our DFT code, r²SCAN single point (28 atoms, 140 k-points): 47 s on 16 vCPUs (AMD EPYC).", "Together these used 27 vCPU-minutes."]}}